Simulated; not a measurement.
{"formula": "Ba5Sb3Cl", "space_group": "P6_3/mcm", "property": "Mössbauer parameters", "of": {"nucleus": "121Sb"}, "method": {"name": "r²SCAN+rVV10", "program": "dft", "known_error": "In our tests its isomer shifts missed 16 measured ones by 0.5 mm/s on average, and its quadrupole couplings missed 83 measured ones of various elements, three of them Sb's, by 10% in the median."}, "notes": ["The parameters are for atoms at rest. Velocities are for the γ ray of 37.13 keV. The coupling is eQVzz, for the ground level's tabulated quadrupole moment Q of −543 mb (Stone, IAEA, INDC(NDS)-0833, 2021).", "The isomer shift is against InSb, from the density at the nucleus by a straight line that is fitted to the measured shifts of 16 sites. In our tests that line put InSb itself at +0.47 mm/s, and not at zero. How well it ranks similar crystals hasn't been tested.", "Spin–orbit coupling is left out, which can move the gradients at and beside Sb. In our tests it moved some heavy elements' by next to nothing, and Bi's in Bi₂Se₃ by over half.", "Where the asymmetry is near 1, the signs and Vzz's axis say little.", "The remaining notes are on the crystal's structure and ground state.", "Without spin–orbit coupling, a narrow gap in r²SCAN+rVV10 of a compound of Sb, Te, Hg or Tl can be too wide as well as too narrow."], "values": {"sites": {"Sb": {"isomer_shift_mm_per_s": 1.12, "quadrupole_coupling_mm_per_s": -2.84, "Vzz_1e21_V_per_m2": 6.47, "asymmetry": 0.86, "Vzz_axis": "along c"}}}, "structure": {"cell": {"a": 10.088, "c": 7.743}, "sites": [["Ba", "4d", "1/3", "2/3", 0], ["Ba", "6g", 0.2572, 0, 0.25], ["Sb", "6g", 0.6091, 0, 0.25], ["Cl", "2b", 0, 0, 0]], "relaxed_in": "r²SCAN+rVV10", "starting_structure": "a guess, made by putting other elements into another crystal's structure, and relaxing or resizing it with learned potentials"}, "ground_state": {"method": "r²SCAN+rVV10", "program": "dft", "energy_above_hull_meV_per_atom": 0, "magnetic_order": "none"}, "notes_on_the_results": {"notes": ["By Löwdin's projections, Sb's valence shell holds 1.53 s and 3.98 p electrons, of which the p orbital along the axis of Vzz holds 1.32 electrons, and the two across it 1.33 each on average. These counts move charge from anions to cations, so they compare only between sites with like neighbours, and to about 0.03 electron. In our tests an imbalance of under 0.2 electron followed the gradient poorly. In a few test crystals an s electron was worth about −19 mm/s of shift, and a p electron +1."]}, "run_times": {"this_property": ["r²SCAN+rVV10 single point with electric field gradients (18 atoms, 80 k-points): 51 s on 4 vCPUs (Intel Xeon).", "r²SCAN+rVV10 single point (18 atoms, 80 k-points): 68 s on 4 vCPUs (Intel Xeon).", "Together these used 7.9 vCPU-minutes."]}}